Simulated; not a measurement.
{"formula": "Fe4O4(AsO4)3", "space_group": "P-43m", "property": "orbital make-up of the electronic states", "method": {"name": "r²SCAN+U (U = 2.5 eV on Fe), with Löwdin's projections of the states", "program": "our DFT code", "known_error": "In our tests on eleven compounds of Cr to Ni, VASP's U, which acts on other orbitals than our DFT code's, gave the d states 1 to 9 points more of the valence edge, in one made the lowest empty state another band's, and moved the d states' centre up by up to 0.4 eV and the anion's p down by up to 0.6 in the five where those were compared, while another choice of orbitals often changes a share by 10 to 60% of itself."}, "notes": ["Our DFT code projects the states on free atoms' orbitals, made orthogonal by Löwdin's method, and our own script averages over energy, so counts and shares are approximate.", "A shell's centre is the mean energy of the middle 80% of its filled states, over all its element's atoms, and its marks are the means around their 10% and 90% points. Its count includes its share of the bonds, so a formally empty shell has one too.", "What a shell has below the lowest energy that is counted, as in the 2s bands of N, O and F, is left out, so its count can be short.", "Energies are from the valence-band top, and states are counted down to −12 eV, or −17 for As 4s. A shell may have gaps between its marks, so its centre is a mean and needn't be a level. Weight in a distant band can pull a mark far out, and the centre too.", "The U lowers the filled states of the shell that it acts on and raises the empty ones, so these figures depend on its size.", "The shares of the highest filled and the lowest empty state are means over any states that are degenerate with them. Those within 0.3 eV can differ, since a flatter band nearby can outweigh that state.", "The rest of the states lies in shells that aren't named, such as most elements' outer s, or in no orbital, as between the atoms. Most metals' empty p shells aren't projected on, so their neighbours' counts and shares take in part of that weight.", "The remaining notes are on the crystal's structure and ground state.", "In our tests on oxides, the gap in r²SCAN with a U missed measured ones by 0.5 eV on average, and was about as often too wide as too narrow.", "r²SCAN+U can choose the wrong magnetic order, or give one to a crystal that really has none."], "values": {"filled_shells": {"Fe 3d": {"electrons_per_atom": 5.6, "centre_eV": -5.64, "lower_mark_eV": -7.2, "upper_mark_eV": -1.9}, "As 4s": {"electrons_per_atom": 0.5, "centre_eV": -8.9, "lower_mark_eV": -9.1, "upper_mark_eV": -6.3}, "As 4p": {"electrons_per_atom": 1.1, "centre_eV": -4.8, "lower_mark_eV": -6.6, "upper_mark_eV": -2.2}, "O 2p": {"electrons_per_atom": 4.9, "centre_eV": -2.69, "lower_mark_eV": -6.3, "upper_mark_eV": -0.8}}, "shares_within_0.3_eV_of_the_valence_band_top_percent": {"O 2p": 77, "Fe 3d": 19, "the rest": 3}, "shares_within_0.3_eV_of_the_conduction_band_bottom_percent": {"O 2p": 73, "Fe 3d": 23, "As 4p": 1, "the rest": 3}, "shares_of_the_highest_filled_state_percent": {"O 2p": 77, "Fe 3d": 19, "the rest": 3}, "shares_of_the_lowest_empty_state_percent": {"O 2p": 71, "Fe 3d": 24, "As 4s": 1, "the rest": 3}}, "structure": {"cell": {"a": 7.781}, "sites": [["Fe", "4e", 0.3634, 0.3634, 0.3634], ["As", "3c", 0, 0.5, 0.5], ["O", "4e", 0.6137, 0.6137, 0.6137], ["O", "12i", 0.3736, 0.3736, 0.1232]], "relaxed_in": "r²SCAN+U (U = 2.5 eV on Fe)", "starting_structure": "a calculated one from the Alexandria database"}, "ground_state": {"method": "r²SCAN+U", "program": "our DFT code", "energy_above_hull_meV_per_atom": 208, "magnetic_order": "antiferromagnetic"}, "run_times": {"this_property": ["Our DFT code, r²SCAN+U single point with density of states (46 atoms, 4×4×4 k-mesh, 7×7×7 k-mesh for the density of states, spin-polarised): 5.4 min on 16 vCPUs (AMD EPYC)."]}}